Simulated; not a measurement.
{"formula": "SrGa2Sb2O7", "space_group": "R32", "property": "Raman spectrum", "method": {"name": "harmonic modes at Γ, from force constants, Born charges and Raman tensors by perturbation theory in r²SCAN, with Placzek's formula for a powder's areas at 532 nm and 300 K, off resonance", "program": "The DFT code, with our own scripts for the modes, their symmetries and their areas", "known_error": "In our tests on 40 insulators, half of 110 measured Raman lines were met within 1.4%, and nine in ten within 7%; the line of largest area was the one that is measured strongest in 8 of 10 crystals (whose spectra we took from memory), and no efficiency was set against a measured one."}, "notes": ["Strongest means of largest area. Widths aren't calculated, and a narrow line may stand taller.", "Only a few kinds of bond are examined in naming a mode's motion, so it may also stretch others.", "Stability away from Γ wasn't calculated.", "The values leave out spin–orbit coupling.", "The remaining notes are on the crystal's structure and ground state.", "The gap in r²SCAN is typically 20 to 30% too narrow, by our tests."], "caution": "Some of these results are doubtful; see the notes after them.", "structure": {"cell": {"a": 5.422, "c": 23.914}, "sites": [["Sr", "3a", 0, 0, 0], ["Ga", "6c", 0, 0, 0.4249], ["Sb", "6c", 0, 0, 0.2232], ["O", "3b", 0, 0, 0.5], ["O", "18f", 0.0102, 0.6267, 0.9343]], "relaxed_in": "r²SCAN", "starting_structure": "a calculated one, made by putting other elements into a structure from the Materials Project or the Crystallography Open Database and relaxing it with the learned potential PET-OMat"}, "values": {"lines_allowed_by_symmetry": 16, "strongest_line_cm-1": 594, "strongest_line_percent_of_area": 26, "strongest_line_efficiency_1e-9_per_cm_per_sr": 140, "total_efficiency_1e-9_per_cm_per_sr": 520, "lines": [{"frequency_cm-1": 36, "symmetry": "E", "area_percent_of_strongest": null, "kinetic_energy_and_motion": "O 60%, Sb 23%, Ga 17%"}, {"frequency_cm-1": 60, "symmetry": "E", "area_percent_of_strongest": 28, "kinetic_energy_and_motion": "O 48%, Sb 45%"}, {"frequency_cm-1": 118, "symmetry": "A1", "area_percent_of_strongest": 61, "kinetic_energy_and_motion": "Sb 85%"}, {"frequency_cm-1": 120, "symmetry": "E", "area_percent_of_strongest": 18, "kinetic_energy_and_motion": "Sr 81%"}, {"frequency_cm-1": 186, "symmetry": "E", "area_percent_of_strongest": "<1", "kinetic_energy_and_motion": "O 62%, Ga 20%, Sb 18%"}, {"frequency_cm-1": 201, "symmetry": "E", "area_percent_of_strongest": 18, "kinetic_energy_and_motion": "O 56%, Sb 25%, Ga 17%"}, {"frequency_cm-1": 250, "symmetry": "A1", "area_percent_of_strongest": 10, "kinetic_energy_and_motion": "O 86%"}, {"frequency_cm-1": 259, "symmetry": "E", "area_percent_of_strongest": 4, "kinetic_energy_and_motion": "Ga 45%, O 43%"}, {"frequency_cm-1": 270, "symmetry": "E", "area_percent_of_strongest": 4, "kinetic_energy_and_motion": "O 58%, Ga 34%"}, {"frequency_cm-1": 288, "symmetry": "A1", "area_percent_of_strongest": 58, "kinetic_energy_and_motion": "Ga 82%, O 18%"}, {"frequency_cm-1": 518, "symmetry": "E", "area_percent_of_strongest": 22, "kinetic_energy_and_motion": "O 83%"}, {"frequency_cm-1": 534, "symmetry": "E", "area_percent_of_strongest": 10, "kinetic_energy_and_motion": "O 83%"}, {"frequency_cm-1": 594, "symmetry": "A1", "area_percent_of_strongest": 100, "kinetic_energy_and_motion": "O 86%"}, {"frequency_cm-1": 616, "symmetry": "E", "area_percent_of_strongest": 6, "kinetic_energy_and_motion": "O 91%; stretches Ga–O"}, {"frequency_cm-1": 618, "symmetry": "E", "area_percent_of_strongest": 2, "kinetic_energy_and_motion": "O 91%; stretches Ga–O"}, {"frequency_cm-1": 720, "symmetry": "A1", "area_percent_of_strongest": 38, "kinetic_energy_and_motion": "O 95%"}], "optical_modes_by_where_symmetry_allows_them": {"Raman": "5A1", "infrared": "6A2", "Raman and infrared": "11E"}, "mean_electronic_permittivity": 3.43}, "ground_state": {"method": "r²SCAN", "program": "dft", "energy_above_hull_meV_per_atom": 32, "magnetic_order": "none"}, "notes_on_the_results": {"notes": ["Its lines under 50 cm⁻¹ aren't counted among the strongest, in the shares or in the efficiencies. They lie close to the laser's own line, and their areas go nearly as the inverse square of an unsure frequency. As calculated, and in percent of the strongest line above 50 cm⁻¹, the area is 22 at 36 cm⁻¹.", "In the vibration at 594 cm⁻¹, with the largest move of an atom taken as 0.1 Å, the first-order changes of length include −0.03 to +0.08 Å for Ga–O (1.80 to 1.85 Å long, and changing most at 1.85), +0.05 Å for Sb–O (1.97 Å long) and −0.09 Å for Sr–O (2.58 Å long).", "For the three strongest lines above 50 cm⁻¹, the sites with at least 15% of the kinetic energy are: O2 (86%) in the A1 line at 594 cm⁻¹; Sb (85%) in the A1 line at 118 cm⁻¹; Ga (82%) and O2 (18%) in the A1 line at 288 cm⁻¹. An element's sites are numbered in the structure's order.", "The polar mode at 36 cm⁻¹ is so soft that a small error in the forces would move it far.", "Polar modes are given at their transverse frequencies, with only the Raman area that is scattered within about 15 cm⁻¹ of those. Their longitudinal and oblique waves scatter at other frequencies, up to 910 cm⁻¹, and are left out of the lines, the total and the shares."]}, "run_times": {"this_property": ["r²SCAN DFPT Γ-point phonons, permittivity and Born charges with their ground state (12 atoms, 49 k-points, further k-points of its own for the field's response): 15 s on 16 vCPUs (AMD EPYC).", "r²SCAN DFPT Raman tensors and χ⁽²⁾ with their ground state (12 atoms, 3×3×3 k-mesh, 4×4×4 k-mesh for the density and further k-points of its own for the field's response): 32 s on 16 vCPUs (AMD EPYC).", "Together these used 13 vCPU-minutes."]}}